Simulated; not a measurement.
{"formula": "InTaSe2", "space_group": "P-6m2", "property": "phonon-limited electrical resistivity", "method": {"name": "An attempt at harmonic phonons and their coupling to the electrons by linear response in r²SCAN, without spin–orbit coupling", "program": "dft", "known_error": "In our tests, several metals that have been made had an imaginary phonon in PBEsol, and of the 48 that didn't, three had one in r²SCAN."}, "structure": {"cell": {"a": 3.435, "c": 9.345}, "sites": [["In", "1a", 0, 0, 0], ["Ta", "1d", "1/3", "2/3", 0.5], ["Se", "2g", 0, 0, 0.3225]], "relaxed_in": "r²SCAN", "starting_structure": "a calculated one from the Materials Project"}, "values": {"resistivity_300K_microohm_cm": null}, "ground_state": {"method": "r²SCAN", "program": "dft", "energy_above_hull_meV_per_atom": 0, "magnetic_order": "none"}, "notes_on_the_results": {"notes": ["No value is given. In r²SCAN it has an imaginary harmonic phonon, of 3.6i meV at q = (0.5, 0, 0) in the reciprocal axes of the cell that is given. The crystal may distort, or be held by its atoms' own motion, or the functional may be wrong. A mode this small can also come from too few k-points. In that phonon, In has 100% of the atoms' mean square displacement. That displacement is 100% in the plane of a and b. Of the mean square motion between In and its nearest neighbours (Se), nearly all is across the bonds. The run stops at the first phonon past about 2.5i meV, so any that it hadn't reached may be more strongly imaginary. Spin–orbit coupling is left out, which may matter with Ta."]}, "run_times": {"this_property": ["r²SCAN single point (4 atoms, 147 k-points): 6 s on 4 vCPUs (AMD EPYC).", "r²SCAN relaxation, 2 runs (4 atoms): 10 s (484 k-points, 5 steps) and 19 s (2,527 k-points, 3 steps) on 4 vCPUs.", "r²SCAN DFPT electron–phonon coupling with its ground state, Boltzmann resistivity and Eliashberg equations, stopped early after an imaginary phonon (4 atoms, 256 k-points, 32-point q-mesh): 11 min on 16 vCPUs (AMD EPYC).", "Together these used 2.9 vCPU-hours."]}}